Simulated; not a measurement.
{"formula": "Eu2Fe2Ge2C", "space_group": "C2/m", "property": "plasma frequency and Fermi velocity", "method": {"name": "r²SCAN", "program": "The DFT code and BoltzTraP2 26.3.1", "known_error": "In our tests on 28 metals, its plasma frequencies missed the measured ones by 13% in the median and were mostly too high, most of all in the magnets Fe and FeSn, at 1.7 and 2.6 times the measured."}, "notes": ["BoltzTraP2 interpolated the bands from 457 irreducible k-points. The sums over the Fermi surface are at 300 K, without spin–orbit coupling. The plasma frequency is Drude's, unscreened. All electrons are taken to have one mean free path λ, which isn't calculated. Correlations that make electrons heavier are left out.", "These are the figures of the magnetic order that is given, and can change much with that order.", "The remaining notes are on the crystal's structure and ground state.", "r²SCAN puts Eu's filled 4f levels too high, which narrows the gap of a compound of divalent Eu or closes it, and its volume can be 5% too small. It also binds trivalent Eu too weakly, by about 0.6 eV for each Eu atom beyond its usual error, in our test against measurement. r²SCAN puts the magnetic metals Cr, Fe and Co too low in energy beside many of their compounds, so one that has been made can seem unstable, most of all where that element is among its competing phases.", "r²SCAN can give a metal moments that are too large, or that the real one lacks, and can choose the wrong order."], "caution": "The crystal's structure or ground state is in some doubt; see the notes after the results.", "structure": {"cell": {"a": 11.103, "b": 4.121, "c": 7.15, "beta": 129.24}, "sites": [["Eu", "4i", 0.4405, 0, 0.7056], ["Fe", "4i", 0.1918, 0, 0.0866], ["Ge", "4i", 0.1706, 0, 0.7282], ["C", "2a", 0, 0, 0]], "relaxed_in": "r²SCAN", "starting_structure": "a calculated one from the Open Quantum Materials Database"}, "values": {"plasma_frequency_eV": 1.67, "rms_fermi_velocity_1e5_m_per_s": 1.62, "resistivity_times_mean_free_path_1e-16_ohm_m2": 31.6, "lowest_plasma_frequency_eV": 1.22, "highest_plasma_frequency_eV": 2.09, "resistivity_times_mean_free_path_along_best_axis_1e-16_ohm_m2": 20.4, "resistivity_times_mean_free_path_along_worst_axis_1e-16_ohm_m2": 53.6, "spin_polarisation_of_current_percent": 12}, "ground_state": {"method": "r²SCAN", "program": "dft", "energy_above_hull_meV_per_atom": 84, "magnetic_order": "ferrimagnetic", "kind_of_order_is_decided_in_this_method": false}, "notes_on_the_results": {"notes": ["The plasma frequency is 2.09 eV along b, 1.60 at 2° from the normal to the bc plane and 1.22 at 2° from c, with a root mean square of 1.67.", "The resistivity times λ is 20.4 × 10⁻¹⁶ Ω m² along b, 36.7 at 5° from the normal to the bc plane and 53.6 at 5° from c, with a harmonic mean of 31.6.", "The mean plasma frequency is 1.25 eV for the majority spin and 1.11 eV for the minority spin, which add in squares. In these sums the two spins have 0.58 and 0.16 states per eV and atom, with root-mean-square velocities of 1.37 and 2.32 × 10⁵ m/s. With one relaxation time, the current's spin polarisation is 12%, in favour of the majority spin.", "The remaining notes are on the crystal's structure and ground state.", "The magnetic order is undecided, since the lowest states are too close to rank with confidence.", "In its magnetic order, a distortion shifts atoms by up to 0.02 Å, which is averaged out in the structure that is given."]}, "run_times": {"this_property": ["r²SCAN single point with band energies, 3 runs (7 atoms, 768 k-points, spin-polarised): from 84 s (bands at 457 k-points) to 99 s (bands at 163 k-points) on 16 vCPUs (Intel Xeon), summing to 4.6 min.", "BoltzTraP2, band interpolation and Boltzmann transport, 2 runs (7 atoms, 20 bands): 6 s (163 irreducible k-points) and 7 s (457 irreducible k-points) on 4 vCPUs (Intel Xeon).", "Together these used 74 vCPU-minutes."]}}